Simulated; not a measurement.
{"material": "amorphous Zn₀.₈Hf₀.₂O₁.₂ on GaN", "family": "amorphous insulators on GaN and silicon carbide", "design": {"channel": "GaN", "host": "Zn", "guest": "Hf", "share": 0.2, "nitrogen": 0}, "what": "one periodic stack of partly crystallised Zn₀.₈Hf₀.₂O₁.₂ and GaN(0001), with two interfaces", "formula": "Ga120Hf12Zn48H18N120O81", "method": "Quenched from the melt with the learned potential PET-MAD, and partly relaxed in r²SCAN with the channel's inner planes held. The barriers use this stack's line-up, HSE06 edges for the channel, and dielectric-dependent PBE0 edges for the vibrating glass. The channel is two mirrored halves, whose backs are capped with hydrogen and face each other across a gap.", "check_against_measurements": {"summary": "Barriers for holes were compared with 18 photoemission values from three groups, mostly of simple oxides on GaN. A change of insulator within one group's values was 0.63 eV off, against 1.03 eV for predicting no change, but among the metal oxides alone it was hardly better than predicting no change. Barriers for electrons failed the same check (1.6 eV off, no better than no change), and oxynitrides, the interface's own dipole and the other properties are unchecked.", "properties": {"barrier for holes": {"bar": "missed, with an error in a change of 0.63 eV, where 0.5 was allowed and predicting no change gives 1.03", "least_change_taken_as_resolved": "0.65 eV"}}, "failed": {"barrier for electrons": "an error in a change of 1.63 eV, against a bar of 0.50 and 1.60 for predicting no change"}}, "known_limit": "Against 12 measured cases on GaN and SiC, ten of this method's conduction edges were within about 0.8 eV, as often high as low. MgO's was about 3 eV too low, and that of an oxide of Al and Ti 1.5 eV too high. So a change in the barrier for electrons between insulators was no better than predicting none.", "caveats": ["By our own rule, a cell is partly crystallised if its cations' strongest Bragg peak is over half a perfect crystal's. Glassy ones have 0.15 to 0.4 of it, and some lie between.", "The hybrid's gaps of these glasses can miss those of real films by about 2 eV either way. Silica's is 9.9 eV against a measured 8.9 (Afanas'ev and Stesmans, 2000), and MgO's barriers on GaN are 2.3 eV for holes and 0.1 for electrons, against a measured 1.2 and 2.8 (Supardan and colleagues, 2019)."], "against_photoemission": "This very pair wasn't compared. In the check's ZnO on GaN, the barrier for holes is 0.71 eV below one group's measured value. This design may miss by another amount.", "quench_ps": 14.4, "partly_crystallised": true, "strongest_bragg_peak_of_the_cations": 0.511, "barriers_ev": {"electrons": 0.082, "holes": 0.768}, "r2scan_gap_at_one_k_point_ev": 2.394, "largest_force_left_ev_angstrom": 0.09, "structure_from_learned_potential": {"lattice_angstrom": [[9.567, 5.524, 0.0], [-9.567, 5.524, 0.0], [0.0, 0.0, 48.058]], "sites_fractional": [["Ga", 0.9959, 0.5003, 0.583], ["Ga", 0.165, 0.8354, 0.5815], ["Ga", 0.9995, 0.0015, 0.5851], ["Ga", 0.1678, 0.3365, 0.5832], ["Ga", 0.3318, 0.667, 0.5845], ["Ga", 0.3333, 0.1684, 0.5851], ["Ga", 0.4989, 0.5037, 0.584], ["Ga", 0.668, 0.8352, 0.5836], ["Ga", 0.4981, 0.9988, 0.5837], ["Ga", 0.6678, 0.3368, 0.5853], ["Ga", 0.8344, 0.6694, 0.5865], ["Ga", 0.8309, 0.166, 0.5812], ["N", 0.1654, 0.6665, 0.5703], ["N", 0.3337, 0.003, 0.5702], ["N", 0.1663, 0.1675, 0.5713], ["N", 0.3334, 0.5027, 0.5701], ["N", 0.4995, 0.8326, 0.5709], ["N", 0.4999, 0.3359, 0.5718], ["N", 0.6684, 0.6679, 0.5712], ["N", 0.8341, 0.0002, 0.5699], ["N", 0.6636, 0.1685, 0.5705], ["N", 0.831, 0.5034, 0.571], ["N", 0.9963, 0.8344, 0.5708], ["N", 0.9994, 0.3347, 0.5701], ["Ga", 0.1668, 0.6663, 0.5297], ["Ga", 0.3338, 0.001, 0.5297], ["Ga", 0.1666, 0.1663, 0.5303], ["Ga", 0.3337, 0.5006, 0.5297], ["Ga", 0.4999, 0.833, 0.53], ["Ga", 0.5001, 0.3336, 0.5305], ["Ga", 0.6674, 0.6666, 0.5303], ["Ga", 0.8338, 0.9995, 0.5296], ["Ga", 0.6658, 0.1672, 0.5298], ["Ga", 0.8326, 0.5007, 0.5302], ["Ga", 0.9984, 0.8331, 0.5301], ["Ga", 0.0004, 0.3339, 0.5295], ["N", 0.0, 0.5, 0.5165], ["N", 0.1667, 0.8333, 0.5165], ["N", 0.0, 0.0, 0.5165], ["N", 0.1667, 0.3333, 0.5165], ["N", 0.3333, 0.6667, 0.5165], ["N", 0.3333, 0.1667, 0.5165], ["N", 0.5, 0.5, 0.5165], ["N", 0.6667, 0.8333, 0.5165], ["N", 0.5, 0.0, 0.5165], ["N", 0.6667, 0.3333, 0.5165], ["N", 0.8333, 0.6667, 0.5165], ["N", 0.8333, 0.1667, 0.5165], ["Ga", 0.0, 0.5, 0.4757], ["Ga", 0.1667, 0.8333, 0.4757], ["Ga", 0.0, 0.0, 0.4757], ["Ga", 0.1667, 0.3333, 0.4757], ["Ga", 0.3333, 0.6667, 0.4757], ["Ga", 0.3333, 0.1667, 0.4757], ["Ga", 0.5, 0.5, 0.4757], ["Ga", 0.6667, 0.8333, 0.4757], ["Ga", 0.5, 0.0, 0.4757], ["Ga", 0.6667, 0.3333, 0.4757], ["Ga", 0.8333, 0.6667, 0.4757], ["Ga", 0.8333, 0.1667, 0.4757], ["N", 0.1667, 0.6667, 0.4624], ["N", 0.3333, 1.0, 0.4624], ["N", 0.1667, 0.1667, 0.4624], ["N", 0.3333, 0.5, 0.4624], ["N", 0.5, 0.8333, 0.4624], ["N", 0.5, 0.3333, 0.4624], ["N", 0.6667, 0.6667, 0.4624], ["N", 0.8333, 1.0, 0.4624], ["N", 0.6667, 0.1667, 0.4624], ["N", 0.8333, 0.5, 0.4624], ["N", 0.0, 0.8333, 0.4624], ["N", 1.0, 0.3333, 0.4624], ["Ga", 0.1667, 0.6667, 0.4217], ["Ga", 0.3333, 1.0, 0.4217], ["Ga", 0.1667, 0.1667, 0.4217], ["Ga", 0.3333, 0.5, 0.4217], ["Ga", 0.5, 0.8333, 0.4217], ["Ga", 0.5, 0.3333, 0.4217], ["Ga", 0.6667, 0.6667, 0.4217], ["Ga", 0.8333, 1.0, 0.4217], ["Ga", 0.6667, 0.1667, 0.4217], ["Ga", 0.8333, 0.5, 0.4217], ["Ga", 0.0, 0.8333, 0.4217], ["Ga", 1.0, 0.3333, 0.4217], ["N", 0.0, 0.5, 0.4084], ["N", 0.1667, 0.8333, 0.4084], ["N", 0.0, 0.0, 0.4084], ["N", 0.1667, 0.3333, 0.4084], ["N", 0.3333, 0.6667, 0.4084], ["N", 0.3333, 0.1667, 0.4084], ["N", 0.5, 0.5, 0.4084], ["N", 0.6667, 0.8333, 0.4084], ["N", 0.5, 0.0, 0.4084], ["N", 0.6667, 0.3333, 0.4084], ["N", 0.8333, 0.6667, 0.4084], ["N", 0.8333, 0.1667, 0.4084], ["Ga", 0.0, 0.5, 0.3677], ["Ga", 0.1667, 0.8333, 0.3677], ["Ga", 0.0, 0.0, 0.3677], ["Ga", 0.1667, 0.3333, 0.3677], ["Ga", 0.3333, 0.6667, 0.3677], ["Ga", 0.3333, 0.1667, 0.3677], ["Ga", 0.5, 0.5, 0.3677], ["Ga", 0.6667, 0.8333, 0.3677], ["Ga", 0.5, 0.0, 0.3677], ["Ga", 0.6667, 0.3333, 0.3677], ["Ga", 0.8333, 0.6667, 0.3677], ["Ga", 0.8333, 0.1667, 0.3677], ["N", 0.1667, 0.6667, 0.3543], ["N", 0.3333, 1.0, 0.3543], ["N", 0.1667, 0.1667, 0.3543], ["N", 0.3333, 0.5, 0.3543], ["N", 0.5, 0.8333, 0.3543], ["N", 0.5, 0.3333, 0.3543], ["N", 0.6667, 0.6667, 0.3543], ["N", 0.8333, 1.0, 0.3543], ["N", 0.6667, 0.1667, 0.3543], ["N", 0.8333, 0.5, 0.3543], ["N", 0.0, 0.8333, 0.3543], ["N", 1.0, 0.3333, 0.3543], ["H", 0.3333, 1.0, 0.3331], ["H", 0.1667, 0.1667, 0.3331], ["H", 0.3333, 0.5, 0.3331], ["H", 0.5, 0.8333, 0.3331], ["H", 0.6667, 0.6667, 0.3331], ["H", 0.6667, 0.1667, 0.3331], ["H", 0.8333, 0.5, 0.3331], ["H", 0.0, 0.8333, 0.3331], ["H", 1.0, 0.3333, 0.3331], ["Ga", 0.0004, 0.5015, 0.9988], ["Ga", 0.1659, 0.8356, 0.0009], ["Ga", 0.9977, 0.9999, 0.9984], ["Ga", 0.1737, 0.3359, 0.9999], ["Ga", 0.3373, 0.6652, 0.0005], ["Ga", 0.3345, 0.168, 0.9992], ["Ga", 0.5033, 0.4999, 0.9989], ["Ga", 0.6701, 0.8398, 0.9981], ["Ga", 0.4966, 0.997, 0.0005], ["Ga", 0.6646, 0.3293, 0.0027], ["Ga", 0.8337, 0.6651, 0.9985], ["Ga", 0.8361, 0.1687, 0.002], ["N", 0.1683, 0.6668, 0.0125], ["N", 0.3335, 0.0019, 0.0137], ["N", 0.166, 0.1654, 0.0124], ["N", 0.3381, 0.5006, 0.0135], ["N", 0.5017, 0.8331, 0.0129], ["N", 0.4986, 0.3338, 0.0139], ["N", 0.668, 0.6698, 0.0117], ["N", 0.8344, 0.0008, 0.0137], ["N", 0.665, 0.162, 0.0143], ["N", 0.8345, 0.4993, 0.0128], ["N", 0.9978, 0.8334, 0.0128], ["N", 0.0062, 0.3385, 0.0129], ["Ga", 0.1669, 0.6665, 0.0537], ["Ga", 0.3337, 0.0008, 0.0541], ["Ga", 0.1663, 0.166, 0.0534], ["Ga", 0.3343, 0.4999, 0.054], ["Ga", 0.5009, 0.8335, 0.0538], ["Ga", 0.499, 0.3334, 0.0542], ["Ga", 0.6668, 0.6673, 0.053], ["Ga", 0.8335, 0.9994, 0.054], ["Ga", 0.6662, 0.1655, 0.0546], ["Ga", 0.8342, 0.5007, 0.0539], ["Ga", 0.9994, 0.8336, 0.0536], ["Ga", 0.0015, 0.3347, 0.0538], ["N", 0.0, 0.5, 0.0674], ["N", 0.1667, 0.8333, 0.0674], ["N", 0.0, 0.0, 0.0674], ["N", 0.1667, 0.3333, 0.0674], ["N", 0.3333, 0.6667, 0.0674], ["N", 0.3333, 0.1667, 0.0674], ["N", 0.5, 0.5, 0.0674], ["N", 0.6667, 0.8333, 0.0674], ["N", 0.5, 0.0, 0.0674], ["N", 0.6667, 0.3333, 0.0674], ["N", 0.8333, 0.6667, 0.0674], ["N", 0.8333, 0.1667, 0.0674], ["Ga", 0.0, 0.5, 0.1081], ["Ga", 0.1667, 0.8333, 0.1081], ["Ga", 0.0, 0.0, 0.1081], ["Ga", 0.1667, 0.3333, 0.1081], ["Ga", 0.3333, 0.6667, 0.1081], ["Ga", 0.3333, 0.1667, 0.1081], ["Ga", 0.5, 0.5, 0.1081], ["Ga", 0.6667, 0.8333, 0.1081], ["Ga", 0.5, 0.0, 0.1081], ["Ga", 0.6667, 0.3333, 0.1081], ["Ga", 0.8333, 0.6667, 0.1081], ["Ga", 0.8333, 0.1667, 0.1081], ["N", 0.1667, 0.6667, 0.1214], ["N", 0.3333, 1.0, 0.1214], ["N", 0.1667, 0.1667, 0.1214], ["N", 0.3333, 0.5, 0.1214], ["N", 0.5, 0.8333, 0.1214], ["N", 0.5, 0.3333, 0.1214], ["N", 0.6667, 0.6667, 0.1214], ["N", 0.8333, 1.0, 0.1214], ["N", 0.6667, 0.1667, 0.1214], ["N", 0.8333, 0.5, 0.1214], ["N", 0.0, 0.8333, 0.1214], ["N", 1.0, 0.3333, 0.1214], ["Ga", 0.1667, 0.6667, 0.1621], ["Ga", 0.3333, 1.0, 0.1621], ["Ga", 0.1667, 0.1667, 0.1621], ["Ga", 0.3333, 0.5, 0.1621], ["Ga", 0.5, 0.8333, 0.1621], ["Ga", 0.5, 0.3333, 0.1621], ["Ga", 0.6667, 0.6667, 0.1621], ["Ga", 0.8333, 1.0, 0.1621], ["Ga", 0.6667, 0.1667, 0.1621], ["Ga", 0.8333, 0.5, 0.1621], ["Ga", 0.0, 0.8333, 0.1621], ["Ga", 1.0, 0.3333, 0.1621], ["N", 0.0, 0.5, 0.1754], ["N", 0.1667, 0.8333, 0.1754], ["N", 0.0, 0.0, 0.1754], ["N", 0.1667, 0.3333, 0.1754], ["N", 0.3333, 0.6667, 0.1754], ["N", 0.3333, 0.1667, 0.1754], ["N", 0.5, 0.5, 0.1754], ["N", 0.6667, 0.8333, 0.1754], ["N", 0.5, 0.0, 0.1754], ["N", 0.6667, 0.3333, 0.1754], ["N", 0.8333, 0.6667, 0.1754], ["N", 0.8333, 0.1667, 0.1754], ["Ga", 0.0, 0.5, 0.2162], ["Ga", 0.1667, 0.8333, 0.2162], ["Ga", 0.0, 0.0, 0.2162], ["Ga", 0.1667, 0.3333, 0.2162], ["Ga", 0.3333, 0.6667, 0.2162], ["Ga", 0.3333, 0.1667, 0.2162], ["Ga", 0.5, 0.5, 0.2162], ["Ga", 0.6667, 0.8333, 0.2162], ["Ga", 0.5, 0.0, 0.2162], ["Ga", 0.6667, 0.3333, 0.2162], ["Ga", 0.8333, 0.6667, 0.2162], ["Ga", 0.8333, 0.1667, 0.2162], ["N", 0.1667, 0.6667, 0.2295], ["N", 0.3333, 1.0, 0.2295], ["N", 0.1667, 0.1667, 0.2295], ["N", 0.3333, 0.5, 0.2295], ["N", 0.5, 0.8333, 0.2295], ["N", 0.5, 0.3333, 0.2295], ["N", 0.6667, 0.6667, 0.2295], ["N", 0.8333, 1.0, 0.2295], ["N", 0.6667, 0.1667, 0.2295], ["N", 0.8333, 0.5, 0.2295], ["N", 0.0, 0.8333, 0.2295], ["N", 1.0, 0.3333, 0.2295], ["H", 0.3333, 1.0, 0.2507], ["H", 0.1667, 0.1667, 0.2507], ["H", 0.3333, 0.5, 0.2507], ["H", 0.5, 0.8333, 0.2507], ["H", 0.6667, 0.6667, 0.2507], ["H", 0.6667, 0.1667, 0.2507], ["H", 0.8333, 0.5, 0.2507], ["H", 0.0, 0.8333, 0.2507], ["H", 1.0, 0.3333, 0.2507], ["O", 0.9946, 0.4111, 0.7358], ["Zn", 0.1696, 0.16, 0.6503], ["Zn", 0.3278, 0.1797, 0.8904], ["Zn", 0.5067, 0.826, 0.9391], ["O", 0.1808, 0.0246, 0.9124], ["O", 0.721, 0.4161, 0.9147], ["O", 0.2149, 0.6938, 0.7812], ["O", 0.9414, 0.6651, 0.834], ["Zn", 0.9962, 0.1415, 0.7416], ["Zn", 0.4626, 0.1448, 0.7481], ["O", 0.6486, 0.2494, 0.7297], ["O", 0.5019, 0.4637, 0.7209], ["O", 0.4596, 0.2975, 0.7704], ["O", 0.8347, 0.6733, 0.6264], ["Zn", 0.2744, 0.521, 0.864], ["Hf", 0.3208, 0.4996, 0.6493], ["O", 0.455, 0.4737, 0.8164], ["O", 0.6519, 0.5016, 0.6637], ["O", 0.012, 0.5119, 0.9583], ["Zn", 0.9076, 0.822, 0.8297], ["O", 0.7949, 0.8476, 0.6728], ["O", 0.6379, 0.3008, 0.9654], ["Zn", 0.6223, 0.395, 0.7021], ["O", 0.0591, 0.967, 0.8547], ["Zn", 0.1919, 0.6981, 0.6939], ["Zn", 0.981, 0.1169, 0.794], ["Zn", 0.744, 0.9532, 0.8195], ["O", 0.8867, 0.3763, 0.8699], ["O", 0.4949, 0.479, 0.9602], ["Hf", 0.3193, 0.9892, 0.9365], ["O", 0.1451, 0.2777, 0.7165], ["O", 0.1153, 0.287, 0.7734], ["Hf", 0.1119, 0.6696, 0.82], ["O", 0.7001, 0.0926, 0.9137], ["Zn", 0.4552, 0.624, 0.7324], ["O", 0.2535, 0.885, 0.8198], ["Hf", 0.6457, 0.6982, 0.8807], ["O", 0.5551, 0.8478, 0.8028], ["O", 0.115, 0.7801, 0.7239], ["O", 0.6837, 0.8693, 0.9592], ["O", 0.8416, 0.1933, 0.9643], ["Zn", 0.5066, 0.4004, 0.8481], ["O", 0.3478, 0.5136, 0.7676], ["O", 0.3317, 0.1619, 0.9604], ["Zn", 0.2476, 0.0471, 0.8323], ["O", 0.0116, 0.2046, 0.9184], ["Zn", 0.6579, 0.1523, 0.9483], ["Zn", 0.8055, 0.2463, 0.7471], ["O", 0.335, 0.1645, 0.624], ["Zn", 0.6097, 0.4693, 0.7547], ["O", 0.8291, 0.6591, 0.9603], ["Zn", 0.7386, 0.2612, 0.8962], ["O", 0.3333, 0.3371, 0.6672], ["O", 0.8419, 0.1399, 0.7122], ["O", 0.8254, 0.1581, 0.6196], ["O", 0.9938, 0.0008, 0.6241], ["Hf", 0.659, 0.6752, 0.6485], ["Zn", 0.3627, 0.0471, 0.6884], ["Hf", 0.3549, 0.505, 0.9328], ["O", 0.6392, 0.804, 0.7385], ["O", 0.3119, 0.8193, 0.9173], ["O", 0.317, 0.6593, 0.6233], ["O", 0.1911, 0.1662, 0.811], ["Zn", 0.0301, 0.338, 0.8907], ["Zn", 0.6535, 0.162, 0.6386], ["O", 0.6689, 0.0219, 0.6661], ["Zn", 0.3251, 0.2978, 0.7091], ["Zn", 0.99, 0.329, 0.6359], ["Hf", 0.5368, 0.3435, 0.9359], ["Zn", 0.0714, 0.145, 0.8475], ["Hf", 0.8357, 0.0147, 0.6473], ["O", 0.4905, 0.6742, 0.6663], ["O", 0.7914, 0.623, 0.756], ["O", 0.8623, 0.3329, 0.6688], ["Hf", 0.0182, 0.3269, 0.697], ["O", 0.9955, 0.6778, 0.899], ["O", 0.6755, 0.3393, 0.6242], ["O", 0.1561, 0.9953, 0.6714], ["O", 0.8229, 0.8202, 0.9039], ["O", 0.2009, 0.5119, 0.9081], ["O", 0.4721, 0.1607, 0.9152], ["Hf", 0.1547, 0.4943, 0.7644], ["O", 0.8112, 0.1039, 0.7689], ["O", 0.1871, 0.6348, 0.8538], ["O", 0.0032, 0.185, 0.6647], ["O", 0.0332, 0.673, 0.6654], ["O", 0.9495, 0.9511, 0.7314], ["O", 0.3468, 0.6565, 0.9613], ["Hf", 0.3222, 0.3378, 0.7886], ["Zn", 0.9221, 0.6327, 0.7283], ["Zn", 0.9657, 0.3349, 0.8338], ["O", 0.1612, 0.8351, 0.6197], ["O", 0.4939, 0.5237, 0.6225], ["O", 0.8244, 0.5117, 0.6989], ["Zn", 0.5211, 0.6743, 0.8213], ["O", 0.1915, 0.3484, 0.9608], ["O", 0.8983, 0.1344, 0.8295], ["Zn", 0.1412, 0.1502, 0.9399], ["O", 0.6657, 0.5363, 0.8687], ["Zn", 0.8339, 0.055, 0.935], ["O", 0.6886, 0.8416, 0.6221], ["O", 0.9833, 0.4944, 0.6218], ["Zn", 0.6903, 0.1734, 0.6937], ["O", 0.4514, 0.9661, 0.7605], ["O", 0.3808, 0.3592, 0.912], ["O", 0.4918, 0.9936, 0.6223], ["O", 0.3901, 0.2075, 0.8539], ["Zn", 0.1904, 0.6797, 0.9475], ["O", 0.1668, 0.4961, 0.6736], ["O", 0.1719, 0.3529, 0.6216], ["Zn", 0.014, 0.8733, 0.8919], ["Zn", 0.0218, 0.841, 0.646], ["Zn", 0.8873, 0.5687, 0.9334], ["O", 0.9794, 0.0005, 0.9599], ["Zn", 0.8563, 0.5484, 0.8699], ["O", 0.5176, 0.6764, 0.9155], ["Zn", 0.6247, 0.939, 0.763], ["O", 0.3386, 0.8699, 0.6734], ["O", 0.8785, 0.9071, 0.7956], ["O", 0.0431, 0.4688, 0.8036], ["Zn", 0.1543, 0.6663, 0.6361], ["Zn", 0.1088, 0.9548, 0.7125], ["O", 0.2782, 0.6403, 0.7279], ["O", 0.4837, 0.9845, 0.9611], ["Zn", 0.8199, 0.8096, 0.7603], ["O", 0.5397, 0.2082, 0.6752], ["Hf", 0.8429, 0.5033, 0.6569], ["Zn", 0.4944, 0.3212, 0.6459], ["Zn", 0.2789, 0.8049, 0.7457], ["Zn", 0.4875, 0.8511, 0.6548], ["Zn", 0.7784, 0.9239, 0.7097], ["Zn", 0.3977, 0.8823, 0.7987], ["O", 0.3113, 0.113, 0.7211], ["O", 0.1268, 0.3358, 0.8567], ["O", 0.1764, 0.8395, 0.9628], ["O", 0.4633, 0.6407, 0.86], ["Zn", 0.1759, 0.6844, 0.8914], ["Zn", 0.3223, 0.9866, 0.6375], ["Zn", 0.8212, 0.813, 0.9443], ["Zn", 0.0176, 0.3406, 0.9474], ["O", 0.7264, 0.8022, 0.8446]]}, "structure_after_r2scan": {"lattice_angstrom": [[9.567, 5.524, 0.0], [-9.567, 5.524, 0.0], [0.0, 0.0, 48.058]], "sites_fractional": [["Ga", 0.9958, 0.4986, 0.5833], ["Ga", 0.1651, 0.834, 0.5815], ["Ga", 0.9997, 0.0005, 0.5851], ["Ga", 0.168, 0.3354, 0.5832], ["Ga", 0.332, 0.6657, 0.5845], ["Ga", 0.3336, 0.1673, 0.5849], ["Ga", 0.4992, 0.5029, 0.5839], ["Ga", 0.6685, 0.8343, 0.5838], ["Ga", 0.4981, 0.9977, 0.5841], ["Ga", 0.6682, 0.3358, 0.5854], ["Ga", 0.8344, 0.6683, 0.5862], ["Ga", 0.8307, 0.1645, 0.5816], ["N", 0.1653, 0.665, 0.5703], ["N", 0.334, 0.0018, 0.5702], ["N", 0.1666, 0.1667, 0.5712], ["N", 0.3336, 0.5017, 0.57], ["N", 0.4999, 0.8319, 0.5711], ["N", 0.5005, 0.3352, 0.5717], ["N", 0.6687, 0.6673, 0.5711], ["N", 0.8343, 0.9994, 0.57], ["N", 0.6638, 0.1672, 0.5707], ["N", 0.8314, 0.5024, 0.571], ["N", 0.9968, 0.8336, 0.5707], ["N", 0.9992, 0.3333, 0.5702], ["Ga", 0.1668, 0.6661, 0.5298], ["Ga", 0.334, 0.0009, 0.5298], ["Ga", 0.1666, 0.1663, 0.5303], ["Ga", 0.3337, 0.5006, 0.5298], ["Ga", 0.5, 0.833, 0.5302], ["Ga", 0.5002, 0.3336, 0.5306], ["Ga", 0.6675, 0.6667, 0.5304], ["Ga", 0.8338, 0.9995, 0.5297], ["Ga", 0.6657, 0.167, 0.53], ["Ga", 0.8327, 0.5007, 0.5303], ["Ga", 0.9984, 0.8331, 0.5301], ["Ga", 0.0003, 0.3337, 0.5297], ["N", 0.0, 0.5, 0.5165], ["N", 0.1667, 0.8333, 0.5165], ["N", 0.0, 0.0, 0.5165], ["N", 0.1667, 0.3333, 0.5165], ["N", 0.3333, 0.6667, 0.5165], ["N", 0.3333, 0.1667, 0.5165], ["N", 0.5, 0.5, 0.5165], ["N", 0.6667, 0.8333, 0.5165], ["N", 0.5, 0.0, 0.5165], ["N", 0.6667, 0.3333, 0.5165], ["N", 0.8333, 0.6667, 0.5165], ["N", 0.8333, 0.1667, 0.5165], ["Ga", 0.0, 0.5, 0.4757], ["Ga", 0.1667, 0.8333, 0.4757], ["Ga", 0.0, 0.0, 0.4757], ["Ga", 0.1667, 0.3333, 0.4757], ["Ga", 0.3333, 0.6667, 0.4757], ["Ga", 0.3333, 0.1667, 0.4757], ["Ga", 0.5, 0.5, 0.4757], ["Ga", 0.6667, 0.8333, 0.4757], ["Ga", 0.5, 0.0, 0.4757], ["Ga", 0.6667, 0.3333, 0.4757], ["Ga", 0.8333, 0.6667, 0.4757], ["Ga", 0.8333, 0.1667, 0.4757], ["N", 0.1667, 0.6667, 0.4624], ["N", 0.3333, 1.0, 0.4624], ["N", 0.1667, 0.1667, 0.4624], ["N", 0.3333, 0.5, 0.4624], ["N", 0.5, 0.8333, 0.4624], ["N", 0.5, 0.3333, 0.4624], ["N", 0.6667, 0.6667, 0.4624], ["N", 0.8333, 1.0, 0.4624], ["N", 0.6667, 0.1667, 0.4624], ["N", 0.8333, 0.5, 0.4624], ["N", 0.0, 0.8333, 0.4624], ["N", 1.0, 0.3333, 0.4624], ["Ga", 0.1667, 0.6667, 0.4217], ["Ga", 0.3333, 1.0, 0.4217], ["Ga", 0.1667, 0.1667, 0.4217], ["Ga", 0.3333, 0.5, 0.4217], ["Ga", 0.5, 0.8333, 0.4217], ["Ga", 0.5, 0.3333, 0.4217], ["Ga", 0.6667, 0.6667, 0.4217], ["Ga", 0.8333, 1.0, 0.4217], ["Ga", 0.6667, 0.1667, 0.4217], ["Ga", 0.8333, 0.5, 0.4217], ["Ga", 0.0, 0.8333, 0.4217], ["Ga", 1.0, 0.3333, 0.4217], ["N", 0.0, 0.5, 0.4084], ["N", 0.1667, 0.8333, 0.4084], ["N", 0.0, 0.0, 0.4084], ["N", 0.1667, 0.3333, 0.4084], ["N", 0.3333, 0.6667, 0.4084], ["N", 0.3333, 0.1667, 0.4084], ["N", 0.5, 0.5, 0.4084], ["N", 0.6667, 0.8333, 0.4084], ["N", 0.5, 0.0, 0.4084], ["N", 0.6667, 0.3333, 0.4084], ["N", 0.8333, 0.6667, 0.4084], ["N", 0.8333, 0.1667, 0.4084], ["Ga", 0.0, 0.5, 0.3677], ["Ga", 0.1667, 0.8333, 0.3677], ["Ga", 0.0, 0.0, 0.3677], ["Ga", 0.1667, 0.3333, 0.3677], ["Ga", 0.3333, 0.6667, 0.3677], ["Ga", 0.3333, 0.1667, 0.3677], ["Ga", 0.5, 0.5, 0.3677], ["Ga", 0.6667, 0.8333, 0.3677], ["Ga", 0.5, 0.0, 0.3677], ["Ga", 0.6667, 0.3333, 0.3677], ["Ga", 0.8333, 0.6667, 0.3677], ["Ga", 0.8333, 0.1667, 0.3677], ["N", 0.1667, 0.6667, 0.3543], ["N", 0.3333, 1.0, 0.3543], ["N", 0.1667, 0.1667, 0.3543], ["N", 0.3333, 0.5, 0.3543], ["N", 0.5, 0.8333, 0.3543], ["N", 0.5, 0.3333, 0.3543], ["N", 0.6667, 0.6667, 0.3543], ["N", 0.8333, 1.0, 0.3543], ["N", 0.6667, 0.1667, 0.3543], ["N", 0.8333, 0.5, 0.3543], ["N", 0.0, 0.8333, 0.3543], ["N", 1.0, 0.3333, 0.3543], ["H", 0.3333, 1.0, 0.3331], ["H", 0.1667, 0.1667, 0.3331], ["H", 0.3333, 0.5, 0.3331], ["H", 0.5, 0.8333, 0.3331], ["H", 0.6667, 0.6667, 0.3331], ["H", 0.6667, 0.1667, 0.3331], ["H", 0.8333, 0.5, 0.3331], ["H", 0.0, 0.8333, 0.3331], ["H", 1.0, 0.3333, 0.3331], ["Ga", 0.0001, 0.5003, 0.9988], ["Ga", 0.1655, 0.8347, 0.001], ["Ga", 0.9972, 0.9986, 0.9985], ["Ga", 0.173, 0.3346, 0.9998], ["Ga", 0.3371, 0.6641, 0.0003], ["Ga", 0.3341, 0.1666, 0.9991], ["Ga", 0.5026, 0.4987, 0.9988], ["Ga", 0.6697, 0.8388, 0.998], ["Ga", 0.4958, 0.9956, 0.0003], ["Ga", 0.6634, 0.3281, 0.0029], ["Ga", 0.8335, 0.6637, 0.9986], ["Ga", 0.8355, 0.168, 0.002], ["N", 0.1683, 0.6658, 0.0125], ["N", 0.3333, 0.001, 0.0137], ["N", 0.1659, 0.1645, 0.0124], ["N", 0.3377, 0.4995, 0.0135], ["N", 0.5014, 0.832, 0.0129], ["N", 0.4977, 0.3328, 0.014], ["N", 0.6677, 0.6688, 0.0116], ["N", 0.834, 0.0002, 0.0136], ["N", 0.6643, 0.1608, 0.0144], ["N", 0.834, 0.4979, 0.0129], ["N", 0.9975, 0.8323, 0.013], ["N", 0.0059, 0.3375, 0.013], ["Ga", 0.1669, 0.6663, 0.0536], ["Ga", 0.3337, 0.0008, 0.054], ["Ga", 0.1664, 0.166, 0.0534], ["Ga", 0.3342, 0.4998, 0.0539], ["Ga", 0.5008, 0.8334, 0.0537], ["Ga", 0.4987, 0.3333, 0.0542], ["Ga", 0.6667, 0.6672, 0.0529], ["Ga", 0.8334, 0.9993, 0.0539], ["Ga", 0.666, 0.1652, 0.0545], ["Ga", 0.8341, 0.5006, 0.0538], ["Ga", 0.9992, 0.8335, 0.0536], ["Ga", 0.0015, 0.3346, 0.0538], ["N", 0.0, 0.5, 0.0674], ["N", 0.1667, 0.8333, 0.0674], ["N", 0.0, 0.0, 0.0674], ["N", 0.1667, 0.3333, 0.0674], ["N", 0.3333, 0.6667, 0.0674], ["N", 0.3333, 0.1667, 0.0674], ["N", 0.5, 0.5, 0.0674], ["N", 0.6667, 0.8333, 0.0674], ["N", 0.5, 0.0, 0.0674], ["N", 0.6667, 0.3333, 0.0674], ["N", 0.8333, 0.6667, 0.0674], ["N", 0.8333, 0.1667, 0.0674], ["Ga", 0.0, 0.5, 0.1081], ["Ga", 0.1667, 0.8333, 0.1081], ["Ga", 0.0, 0.0, 0.1081], ["Ga", 0.1667, 0.3333, 0.1081], ["Ga", 0.3333, 0.6667, 0.1081], ["Ga", 0.3333, 0.1667, 0.1081], ["Ga", 0.5, 0.5, 0.1081], ["Ga", 0.6667, 0.8333, 0.1081], ["Ga", 0.5, 0.0, 0.1081], ["Ga", 0.6667, 0.3333, 0.1081], ["Ga", 0.8333, 0.6667, 0.1081], ["Ga", 0.8333, 0.1667, 0.1081], ["N", 0.1667, 0.6667, 0.1214], ["N", 0.3333, 1.0, 0.1214], ["N", 0.1667, 0.1667, 0.1214], ["N", 0.3333, 0.5, 0.1214], ["N", 0.5, 0.8333, 0.1214], ["N", 0.5, 0.3333, 0.1214], ["N", 0.6667, 0.6667, 0.1214], ["N", 0.8333, 1.0, 0.1214], ["N", 0.6667, 0.1667, 0.1214], ["N", 0.8333, 0.5, 0.1214], ["N", 0.0, 0.8333, 0.1214], ["N", 1.0, 0.3333, 0.1214], ["Ga", 0.1667, 0.6667, 0.1621], ["Ga", 0.3333, 1.0, 0.1621], ["Ga", 0.1667, 0.1667, 0.1621], ["Ga", 0.3333, 0.5, 0.1621], ["Ga", 0.5, 0.8333, 0.1621], ["Ga", 0.5, 0.3333, 0.1621], ["Ga", 0.6667, 0.6667, 0.1621], ["Ga", 0.8333, 1.0, 0.1621], ["Ga", 0.6667, 0.1667, 0.1621], ["Ga", 0.8333, 0.5, 0.1621], ["Ga", 0.0, 0.8333, 0.1621], ["Ga", 1.0, 0.3333, 0.1621], ["N", 0.0, 0.5, 0.1754], ["N", 0.1667, 0.8333, 0.1754], ["N", 0.0, 0.0, 0.1754], ["N", 0.1667, 0.3333, 0.1754], ["N", 0.3333, 0.6667, 0.1754], ["N", 0.3333, 0.1667, 0.1754], ["N", 0.5, 0.5, 0.1754], ["N", 0.6667, 0.8333, 0.1754], ["N", 0.5, 0.0, 0.1754], ["N", 0.6667, 0.3333, 0.1754], ["N", 0.8333, 0.6667, 0.1754], ["N", 0.8333, 0.1667, 0.1754], ["Ga", 0.0, 0.5, 0.2162], ["Ga", 0.1667, 0.8333, 0.2162], ["Ga", 0.0, 0.0, 0.2162], ["Ga", 0.1667, 0.3333, 0.2162], ["Ga", 0.3333, 0.6667, 0.2162], ["Ga", 0.3333, 0.1667, 0.2162], ["Ga", 0.5, 0.5, 0.2162], ["Ga", 0.6667, 0.8333, 0.2162], ["Ga", 0.5, 0.0, 0.2162], ["Ga", 0.6667, 0.3333, 0.2162], ["Ga", 0.8333, 0.6667, 0.2162], ["Ga", 0.8333, 0.1667, 0.2162], ["N", 0.1667, 0.6667, 0.2295], ["N", 0.3333, 1.0, 0.2295], ["N", 0.1667, 0.1667, 0.2295], ["N", 0.3333, 0.5, 0.2295], ["N", 0.5, 0.8333, 0.2295], ["N", 0.5, 0.3333, 0.2295], ["N", 0.6667, 0.6667, 0.2295], ["N", 0.8333, 1.0, 0.2295], ["N", 0.6667, 0.1667, 0.2295], ["N", 0.8333, 0.5, 0.2295], ["N", 0.0, 0.8333, 0.2295], ["N", 1.0, 0.3333, 0.2295], ["H", 0.3333, 1.0, 0.2507], ["H", 0.1667, 0.1667, 0.2507], ["H", 0.3333, 0.5, 0.2507], ["H", 0.5, 0.8333, 0.2507], ["H", 0.6667, 0.6667, 0.2507], ["H", 0.6667, 0.1667, 0.2507], ["H", 0.8333, 0.5, 0.2507], ["H", 0.0, 0.8333, 0.2507], ["H", 1.0, 0.3333, 0.2507], ["O", 0.9926, 0.4019, 0.7359], ["Zn", 0.1716, 0.1561, 0.65], ["Zn", 0.3233, 0.1739, 0.8904], ["Zn", 0.5061, 0.8239, 0.9381], ["O", 0.1765, 0.018, 0.9124], ["O", 0.718, 0.4071, 0.9158], ["O", 0.2091, 0.68, 0.7813], ["O", 0.9379, 0.6545, 0.8337], ["Zn", 0.0275, 0.1359, 0.7392], ["Zn", 0.4623, 0.1309, 0.7478], ["O", 0.6472, 0.2351, 0.7287], ["O", 0.5053, 0.4559, 0.7215], ["O", 0.4598, 0.2827, 0.7698], ["O", 0.8347, 0.6719, 0.626], ["Zn", 0.2674, 0.5055, 0.8646], ["Hf", 0.3222, 0.4967, 0.6491], ["O", 0.4633, 0.4601, 0.8147], ["O", 0.6534, 0.4996, 0.6638], ["O", 0.0113, 0.5095, 0.9585], ["Zn", 0.9052, 0.8139, 0.8291], ["O", 0.7968, 0.8451, 0.6729], ["O", 0.63, 0.2945, 0.9659], ["Zn", 0.6229, 0.3878, 0.702], ["O", 0.0571, 0.9557, 0.8543], ["Zn", 0.1936, 0.6853, 0.6938], ["Zn", 0.9487, 0.1064, 0.7911], ["Zn", 0.7331, 0.9391, 0.8208], ["O", 0.8787, 0.3629, 0.8702], ["O", 0.4921, 0.4751, 0.9602], ["Hf", 0.3155, 0.983, 0.9361], ["O", 0.1585, 0.2843, 0.7152], ["O", 0.1075, 0.2645, 0.7723], ["Hf", 0.1082, 0.657, 0.8203], ["O", 0.6928, 0.0826, 0.9143], ["Zn", 0.4538, 0.6113, 0.7334], ["O", 0.2499, 0.8711, 0.8202], ["Hf", 0.6426, 0.6854, 0.8806], ["O", 0.5458, 0.8279, 0.8036], ["O", 0.1154, 0.7678, 0.7231], ["O", 0.6824, 0.8659, 0.959], ["O", 0.8395, 0.1922, 0.9643], ["Zn", 0.5049, 0.3903, 0.8482], ["O", 0.3416, 0.4977, 0.7686], ["O", 0.3291, 0.1578, 0.9602], ["Zn", 0.2493, 0.0352, 0.8332], ["O", 0.006, 0.1971, 0.919], ["Zn", 0.6556, 0.1499, 0.9486], ["Zn", 0.8056, 0.2332, 0.747], ["O", 0.3355, 0.1628, 0.6237], ["Zn", 0.6103, 0.4576, 0.7555], ["O", 0.8295, 0.656, 0.9605], ["Zn", 0.7288, 0.2507, 0.8964], ["O", 0.3368, 0.3348, 0.6666], ["O", 0.8528, 0.1319, 0.7138], ["O", 0.8246, 0.1546, 0.62], ["O", 0.9945, 0.9992, 0.624], ["Hf", 0.6608, 0.6727, 0.6486], ["Zn", 0.3684, 0.0393, 0.6885], ["Hf", 0.3515, 0.5009, 0.9328], ["O", 0.6399, 0.7938, 0.7389], ["O", 0.3085, 0.8131, 0.9171], ["O", 0.3174, 0.656, 0.6233], ["O", 0.1997, 0.1589, 0.8121], ["Zn", 0.0213, 0.3235, 0.8904], ["Zn", 0.6517, 0.1594, 0.6394], ["O", 0.6707, 0.0188, 0.6668], ["Zn", 0.3329, 0.2914, 0.7079], ["Zn", 0.991, 0.3249, 0.6362], ["Hf", 0.5315, 0.3366, 0.936], ["Zn", 0.0695, 0.1335, 0.8446], ["Hf", 0.8373, 0.0121, 0.6475], ["O", 0.4914, 0.6706, 0.6662], ["O", 0.7912, 0.6121, 0.7562], ["O", 0.8637, 0.3269, 0.6692], ["Hf", 0.0207, 0.3225, 0.6972], ["O", 0.9932, 0.6687, 0.8991], ["O", 0.6766, 0.3377, 0.6242], ["O", 0.1604, 0.99, 0.6703], ["O", 0.8193, 0.8079, 0.904], ["O", 0.1949, 0.5016, 0.9081], ["O", 0.4696, 0.1543, 0.9153], ["Hf", 0.1513, 0.4813, 0.7649], ["O", 0.7805, 0.0932, 0.7726], ["O", 0.1835, 0.6221, 0.854], ["O", 0.0062, 0.1818, 0.6648], ["O", 0.0311, 0.6678, 0.665], ["O", 0.9551, 0.9412, 0.7312], ["O", 0.3455, 0.6534, 0.9613], ["Hf", 0.3222, 0.3214, 0.7884], ["Zn", 0.9227, 0.6225, 0.7286], ["Zn", 0.9582, 0.3206, 0.8343], ["O", 0.162, 0.8315, 0.6196], ["O", 0.4953, 0.5235, 0.6223], ["O", 0.8238, 0.5038, 0.699], ["Zn", 0.5162, 0.6552, 0.8208], ["O", 0.189, 0.3454, 0.9609], ["O", 0.8911, 0.1204, 0.8296], ["Zn", 0.1383, 0.1454, 0.9396], ["O", 0.6653, 0.5245, 0.8694], ["Zn", 0.8291, 0.0493, 0.9358], ["O", 0.6904, 0.84, 0.6222], ["O", 0.9839, 0.4901, 0.6219], ["Zn", 0.6937, 0.166, 0.6942], ["O", 0.4437, 0.9507, 0.7605], ["O", 0.3752, 0.3525, 0.9123], ["O", 0.4911, 0.9915, 0.6227], ["O", 0.3936, 0.1966, 0.8547], ["Zn", 0.1882, 0.6769, 0.9477], ["O", 0.1681, 0.4943, 0.6738], ["O", 0.1732, 0.3512, 0.6215], ["Zn", 0.0108, 0.8649, 0.8914], ["Zn", 0.0201, 0.835, 0.6457], ["Zn", 0.8842, 0.5636, 0.9332], ["O", 0.9777, 0.9965, 0.9601], ["Zn", 0.8551, 0.54, 0.8697], ["O", 0.5131, 0.6715, 0.9149], ["Zn", 0.6135, 0.9218, 0.7635], ["O", 0.3387, 0.8611, 0.674], ["O", 0.8705, 0.8976, 0.7953], ["O", 0.0421, 0.4543, 0.8039], ["Zn", 0.1551, 0.6634, 0.6362], ["Zn", 0.1115, 0.9406, 0.7112], ["O", 0.2779, 0.6267, 0.7287], ["O", 0.4806, 0.9808, 0.9612], ["Zn", 0.8164, 0.7977, 0.7605], ["O", 0.5403, 0.2027, 0.6743], ["Hf", 0.8432, 0.4975, 0.657], ["Zn", 0.4957, 0.3187, 0.6457], ["Zn", 0.2738, 0.7905, 0.7459], ["Zn", 0.4895, 0.8483, 0.6555], ["Zn", 0.782, 0.9173, 0.7107], ["Zn", 0.3917, 0.8657, 0.7989], ["O", 0.311, 0.104, 0.7205], ["O", 0.1191, 0.3205, 0.8569], ["O", 0.1747, 0.8367, 0.963], ["O", 0.4576, 0.611, 0.8596], ["Zn", 0.1721, 0.673, 0.8916], ["Zn", 0.3202, 0.9844, 0.6378], ["Zn", 0.8213, 0.8092, 0.9442], ["Zn", 0.0158, 0.3382, 0.947], ["O", 0.7224, 0.79, 0.845]]}, "definitions": "The barrier for holes is the channel's valence edge less the insulator's, and that for electrons is the insulator's conduction edge less the channel's. By our own rule, the glass's valence edge passes over one filled level for every 20 anions, which in oxides usually puts it 0.2 to 0.7 eV under the highest, and with nitrogen can put it further. Its conduction edge passes over up to as many empty levels that are spread over fewer than ten atoms.", "run_times": ["r²SCAN and HSE06 on the channel's crystal (4 atoms): 11 s on 16 vCPUs (Intel Xeon).", "melt, quench and vibrations of the glass with PET-MAD, 6 runs (132 atoms): 2,299 to 7,343 s each on 4 vCPUs (AMD EPYC).", "r²SCAN relaxation of the glass in the DFT code, 6 runs (132 atoms): 140 to 523 s each on 16 vCPUs (AMD EPYC, Intel Xeon).", "levels of the glass in the DFT code, once with HSE06 and twice with dielectric-dependent PBE0, 6 runs (132 atoms): 691 to 1,113 s each on 16 vCPUs (AMD EPYC, Intel Xeon).", "melt and quench of the insulator on the channel with PET-MAD, 10 runs (309 atoms): 831 to 2,383 s each on 16 vCPUs (AMD EPYC, Intel Xeon).", "r²SCAN relaxation of the stack in the DFT code, 10 runs (399 atoms): 593 to 1,968 s each on 16 vCPUs (AMD EPYC, Intel Xeon)."]}